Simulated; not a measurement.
{"formula": "Ca3Ga2N4", "space_group": "C2/c", "property": "point defect", "of": {"defect": "interstitial Ga"}, "method": {"name": "r²SCAN supercell at one k-point, searched from several starting structures in PBEsol, relaxed in VASP, given its energies by single points in our DFT code, corrected for its size, and set against HSE06's band edges", "program": "VASP 6.6.1 for the supercells' structures, with our DFT code for their energies, our DFT code for the band edges and the permittivity, and pydefect 0.10.1 for the correction", "known_error": "This sort of defect wasn't checked systematically, but donors' levels deeper than 0.1 eV were 0.4 eV from measured ones on average, and anion vacancies' 0.6 eV; formation energies were 0.5 eV off for Schottky and Frenkel pairs, nearly all in halides, and a like calculation of neutral oxygen vacancies was 0.8 eV off. All those tests but the oxygen vacancies' had VASP's energies for the supercells, and not our DFT code's. The cells weren't relaxed again in our DFT code, which would usually change the energies only slightly. A capture's relaxation and emission peak are more sensitive to that."}, "notes": ["Charges from +3 to −3 were calculated, in a supercell of 72 atoms whose images lie 10.0 Å apart. There, at one mean-value k-point, away from Γ, VASP relaxed 21 defect structures with PBEsol, and then, with r²SCAN, the best at each charge that the defect held. A relaxation stops, often at its first step in the second functional, once it is predicted to gain under 4 meV more in the first or 8 meV in the second, and that gain is counted. One that runs out of steps may have up to 50 meV left. The size correction (after Kumagai and Oba) uses a static permittivity of 16 to 23 by axis.", "The remaining notes are on the crystal's structure and ground state.", "The gap in r²SCAN is typically 20 to 30% too narrow, by our tests."], "caution": "Some of these results are doubtful; see the notes after them.", "values": {"host_band_gap_eV": 3.18, "stable_charges": null, "transition_levels": [{"charges": "+3/+1", "above_valence_band_eV": null, "below_conduction_band_eV": null}, {"charges": "+1/-1", "above_valence_band_eV": null, "below_conduction_band_eV": null}, {"charges": "-1/-2", "above_valence_band_eV": null, "below_conduction_band_eV": null}, {"charges": "-2/-3", "above_valence_band_eV": null, "below_conduction_band_eV": null}], "formation_energy_with_fermi_level_at_valence_band_top_eV": {"+3": -0.62, "+2": 1.68, "+1": 3.19, "0": null, "-1": 7.8, "-2": 10.17, "-3": 12.64}, "formation_energy_with_fermi_level_in_mid_gap_eV": 4.15, "growth_for_these_energies": {"favours_the_defect": "most", "chemical_potentials_from_elements_at_0_K_eV": {"Ga": -0.4}, "in_equilibrium_with": ["N₂ gas at 1000 K and 1 bar", "solid CaGaN from the Materials Project"]}, "opposite_growth": {"chemical_potentials_from_elements_at_0_K_eV": {"Ga": -0.6}, "in_equilibrium_with": ["N₂ gas at 1000 K and 1 bar", "solid Ca₃GaN₃ from the Materials Project"], "adds_to_formation_energy_eV": 0.21}, "unpaired_electrons": {"+3": 0, "+1": 0, "-1": 0, "-2": 1, "-3": 0}, "capture_of_a_carrier": {"charge_before": 2, "captures": "electron", "zero_phonon_line_eV": 1.66, "relaxation_energy_eV": 1.07, "mean_phonon_energy_meV": null, "huang_rhys_factor": null, "classical_barrier_to_nonradiative_capture_eV": null, "emission_peak_if_radiative_eV": 0.6, "emission_width_at_300_K_eV": 0.59}}, "structure": {"cell": {"a": 10.628, "b": 8.321, "c": 5.553, "beta": 91.19}, "sites": [["Ca", "4e", 0, 0.1016, 0.25], ["Ca", "8f", 0.1163, 0.3647, 0.5449], ["Ga", "8f", 0.203, 0.1192, 0.9054], ["N", "8f", 0.1178, 0.325, 0.0185], ["N", "8f", 0.158, 0.0812, 0.568]], "relaxed_in": "r²SCAN", "starting_structure": "a measured one from the Crystallography Open Database"}, "ground_state": {"method": "r²SCAN", "program": "our DFT code", "energy_above_hull_meV_per_atom": 0, "magnetic_order": "none"}, "notes_on_the_results": {"notes": ["Aligned by the mean electrostatic potential, HSE06's valence-band top lies 0.49 eV below r²SCAN's, and its conduction-band bottom 0.14 eV above r²SCAN's, whose gap is 2.55 eV with the supercell's settings. Unless it is said below, a deep level stays put while those edges move, so its depth changes by that edge's shift.", "The formation energies and levels are from single points in our DFT code with r²SCAN, at the same k-point, on the structures that VASP relaxed: the perfect cell's and the defect's at charges of +3, +2, +1, 0, −1, −2 and −3. The elements' energies are our DFT code's too, as the chemical potentials are. The structures, the spins, the orbitals that decide which states count and the relaxation that follows a capture are VASP's. So are r²SCAN's own gap and band edges above.", "At a charge of +3, it has 4 N at 1.99 Å. At a charge of +1, it has 2 N at 2.02 Å. At a charge of −1, it has 1 N at 1.84 Å, and one N atom has moved 1.1 Å away from it. At a charge of −2, with one unpaired electron and 39% of the atoms' spin on one Ga and one N, it has 1 N at 1.89 Å, and one N atom has moved 1.3 Å away from it. At a charge of −3, it has 1 N at 1.92 Å, and one N atom has moved 1.3 Å away from it.", "From its element at 0 K, whatever else that would form, it costs 0.40 eV less.", "At a charge of +2 the defect can capture an electron from the conduction-band bottom, which frees 1.66 eV. The atoms then rearrange, by 23.9 amu^½ Å in mass-weighted distance, and give 1.07 eV to phonons, so the emission peaks at 0.60 eV. Of that relaxation, 0.24 eV is the correction for the cell's size, mostly for the ions' polarisation beyond it. The motion and its forces are only those within the cell. An atom moves by 1.5 Å or more, so that distance is too long if a like site lies nearer. By the forces that set off that motion, the phonons' mean energy is 35 meV, and so the Huang–Rhys factor is 30. That makes the band 0.46 eV wide at half its height in the cold, and 0.59 eV at 300 K. The two states' parabolas cross 0.08 eV up, which is the classical barrier to capture without light. Any error in HSE06's gap passes into these energies. This capture is at the level (+2/+1), 1.52 eV above the valence-band top and 1.66 eV below the conduction-band bottom. That isn't among the levels above, since the state at a charge of +2 misses being stable by 0.39 eV where it comes nearest. In that state, with one unpaired electron and 69% of the atoms' spin on one Ga and two N, it has 4 N at 2.09 to 2.22 Å. One pair of parabolas doesn't describe so long a move, so the phonons' energy, the Huang–Rhys factor and the barrier can't be trusted. In our tests in GaN, this method's emission peaks were 0.15 to 0.9 eV too low.", "At charges of −1, −2 and −3, besides the usual starting structures, three of the structures began with this Ga in the void that it takes at a charge of +1, and two in other voids that were used for the positive charges. No such starting structure gave a lower state that holds its charge.", "N₂ is taken as no richer than at 1000 K and 1 bar, and all else is at 0 K. With the Fermi level near enough to the valence-band top its energy is below zero, so it would form until it had pushed the Fermi level back.", "The charge −2 is stable by only 0.05 eV, which is within this method's error, so it may not be stable at all. Each charge's spin was chosen in PBEsol, at a k-point that splits degenerate levels, so a higher one may be the true one. Only its likeliest places were calculated, so a lower one may have been missed. Only the nearest neighbours are listed, so longer bonds may be left out. HSE06 often makes so wide a gap too narrow, by a few tenths of an eV or, in the widest, by over 2 eV, so levels may lie further from one edge or both than is given, and one just inside the true gap may be missed. The edges' error also passes into the formation energies of charged states, and of those with a shallow or localised carrier.", "At some charges this defect may be lower with a carrier that traps itself beside it, since such a trap wasn't sought at every charge. So the values that this is likeliest to change aren't given, and the others are for the structures that were found."]}, "run_times": {"this_property": ["Our DFT code, r²SCAN single point, 9 runs: from 9 s (18 atoms, 36 k-points) to 2.3 min (73 atoms, 1 k-point, spin-polarised, charged cell) on 4 vCPUs, summing to 8.9 min.", "Our DFT code, HSE06 single point (18 atoms, 36 k-points): 60 s on 16 vCPUs (AMD EPYC).", "Our DFT code, r²SCAN single point with band energies (18 atoms, 90 k-points, bands at 4 k-points): 18 s on 4 vCPUs (AMD EPYC).", "Our DFT code, r²SCAN DFPT Γ-point phonons, permittivity and Born charges with their ground state (18 atoms, 72 k-points, further k-points of its own for the field's response): 47 s on 16 vCPUs (AMD EPYC).", "pydefect, finite-size charge corrections, 27 runs: 2 to 6 s each on 4 vCPUs, summing to 78 s.", "Its runs, timed or not, include those on the perfect crystal, and any on an element, but not those behind its hull of competing phases."]}}